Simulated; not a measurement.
{"formula": "Ga2Te2Se", "space_group": "Cc", "property": "dielectric response", "method": {"name": "r²SCAN perturbation theory for the field, and r²SCAN+rVV10 finite displacements for the vibrations, at 0 K", "program": "dft", "known_error": "In our tests against measurements, in r²SCAN, electronic permittivities of main-group and closed-shell compounds were typically 4% too high (65 crystals), and static ones under 20 were 4% off (85, mostly measured at room temperature)."}, "notes": ["In our tests on crystals that have gaps under 1.5 eV and no Pb or Bi, the electronic permittivity was up to 40% off.", "The indices and the reflectance, at normal incidence, hold well below the gap and above the vibrations, and the polarisability is by Clausius and Mossotti's relation. A single permittivity is a mean over directions, and the single index and the reflectance follow from the mean electronic permittivity. The principal indices are listed lowest first, and the birefringence is their spread.", "Tensors have x along a and y in the plane of a and b, and a Born tensor is that of the atom at its site's listed position, with a row for each direction of the field. An element's sites are numbered in the structure's order.", "The listed frequencies are harmonic, at Γ and transverse, with each degenerate set given once. Stability away from Γ wasn't calculated.", "The static permittivity is for a cell that keeps its shape, so it leaves out any part from a piezoelectric strain.", "The values leave out spin–orbit coupling.", "The remaining notes are on the crystal's structure and ground state.", "Without spin–orbit coupling, a narrow gap in r²SCAN+rVV10 of a compound of Sb, Te, Hg or Tl can be too wide as well as too narrow."], "caution": "Some of these results are doubtful; see the notes after them.", "values": {"static_permittivity": 13.0, "electronic_permittivity": 9.47, "ionic_permittivity": 3.53, "refractive_index": 3.08, "principal_refractive_indices": [2.954, 3.083, 3.19], "birefringence": 0.236, "reflectance_below_the_gap": 0.26, "electronic_polarisability_Å3_per_formula_unit": 25.3, "static_permittivity_tensor": [[11.5, 0, -0.9], [0, 12.2, 0], [-0.9, 0, 15.3]], "electronic_permittivity_tensor": [[8.74, 0, -0.11], [0, 9.51, 0], [-0.11, 0, 10.2]], "born_charges_e": [{"site": "Ga1", "mean": 2.57, "tensor": [[2.55, 0.53, 0.17], [-0.56, 2.44, 0.22], [-0.03, 0.12, 2.71]]}, {"site": "Ga2", "mean": 2.61, "tensor": [[2.52, 0.55, -0.36], [-0.65, 2.6, 0.09], [-0.06, 0.37, 2.72]]}, {"site": "Te1", "mean": -1.55, "tensor": [[-1.46, -0.39, -0.37], [-0.55, -2.04, -0.02], [-0.46, -0.32, -1.15]]}, {"site": "Te2", "mean": -1.38, "tensor": [[-1.96, 0.27, -0.13], [0.04, -0.48, 0.6], [0.1, 0.87, -1.7]]}, {"site": "Se", "mean": -2.25, "tensor": [[-1.66, -0.74, 0.7], [-0.64, -2.52, 0.03], [0.45, -0.14, -2.58]]}], "infrared_active_frequencies_cm-1": [45, 48, 51, 59, 71, 72, 84, 85, 92, 97, 108, 123, 150, 156, 160, 183, 190, 192, 196, 204, 206, 208, 209, 229, 229, 238, 244], "permittivity_that_each_adds": [0.36, 0.0, 0.36, 0.05, 0.0, 0.01, 0.0, 0.05, 0.12, 0.04, 0.0, 0.04, 0.02, 0.01, 0.01, 0.2, 0.72, 0.0, 0.3, 0.38, 0.01, 0.01, 0.17, 0.1, 0.34, 0.08, 0.12], "other_optical_frequencies_cm-1": [], "highest_polar_longitudinal_frequency_cm-1": 251}, "structure": {"cell": {"a": 12.319, "b": 7.003, "c": 7.669, "beta": 119.77}, "sites": [["Ga", "4a", 0, 0.078, 0], ["Ga", "4a", 0.1539, 0.4163, 0.4777], ["Te", "4a", 0.2122, 0.0864, 0.6356], ["Te", "4a", 0.3609, 0.3778, 0.1048], ["Se", "4a", 0.0268, 0.4186, 0.1053]], "relaxed_in": "r²SCAN+rVV10", "starting_structure": "a calculated one from the Open Quantum Materials Database"}, "ground_state": {"method": "r²SCAN+rVV10", "program": "dft", "energy_above_hull_meV_per_atom": 35, "magnetic_order": "none"}, "notes_on_the_results": {"notes": ["The least direct gap is only 0.74 eV in r²SCAN+rVV10, whose gaps are usually too narrow, so the electronic permittivity and the figures that grow with it may be too large. In our tests r²SCAN's ε∞ was 7% above measurement in GaAs, but 29% in Cu₂O, whose band edge has d states.", "Of the 3.53 that the ions add to the mean permittivity, 0.72 comes from the vibration at 190 cm⁻¹ (kinetic energy 52% Se and 42% Ga), 0.38 from that at 204 cm⁻¹ (71% Ga, 16% Te and 13% Se) and 0.36 from that at 45 cm⁻¹ (57% Te, 29% Ga and 14% Se). The polar vibrations' mean frequency, weighted by what each adds and taken over inverse squares, is 92 cm⁻¹.", "The lowest optical vibration's kinetic energy is 57% Te, 29% Ga and 14% Se, and the highest one's 73% Ga and 19% Te.", "The remaining notes are on the crystal's structure and ground state.", "Another structure of this formula, one from OQMD in space group Cc too but with its atoms arranged differently, lies 20 meV per atom below the crystal."]}, "run_times": {"this_property": ["r²SCAN+rVV10 finite-difference Γ-point phonons with their ground state (10 atoms, 135 k-points): 5.9 min on 16 vCPUs (Intel Xeon).", "r²SCAN DFPT permittivity and Born charges with their ground state (10 atoms, 135 k-points, further k-points of its own for the field's response): 3.8 min on 16 vCPUs (Intel Xeon).", "Together these used 2.6 vCPU-hours."]}}